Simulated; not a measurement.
{"formula": "BaZn3(CO3)4", "space_group": "R32", "property": "second-order optical susceptibility", "method": {"name": "r²SCAN perturbation theory to third order, for the electrons at low frequency with the ions held", "program": "The DFT code, with our own scripts for the figures over directions", "known_error": "In our tests on 17 crystals with gaps over 1.5 eV in r²SCAN, a main entry was typically 15% from the one measured with infrared light and at worst 3 times it, in NaNO₂, and small entries were far rougher."}, "notes": ["The response has local fields but no excitons, and keeps r²SCAN's own gap, which is about 4.7 eV on its k-mesh, though a mesh can miss the band edges.", "d is half of χ⁽²⁾, in Voigt's notation with x along a and z along c. Symmetry, and Kleinman's at low frequency, gives the entries that aren't listed, and all change sign in the inverted crystal.", "A powder's d is Kurtz and Perry's root mean square over orientations, which ignores phase matching. The largest d is a size, without its sign.", "Miller's ratio is the powder's d over the cube of the mean linear susceptibility.", "r²SCAN can make the gap of an oxide of Zn far too narrow and the electrons' response too large, as in our tests it made ZnO's d₃₃ three times what Zu et al. (arXiv:2304.14532) measured.", "The remaining notes are on the crystal's structure and ground state.", "The gap in r²SCAN is typically 20 to 30% too narrow, by our tests."], "caution": "Some of these results are doubtful; see the notes after them.", "values": {"powder_d_pm_per_V": 1.07, "largest_d_with_pump_and_harmonic_polarised_alike_pm_per_V": 1.54, "light_polarised_for_that_d": "along a", "d_pm_per_V": {"d11": 1.54}, "refractive_indices_for_light_polarised": {"across c": 1.809, "along c": 1.621}, "miller_ratio_pm_per_V": 0.122}, "structure": {"cell": {"a": 9.662, "c": 8.147}, "sites": [["Ba", "3a", 0, 0, 0], ["Zn", "9d", 0.5454, 0, 0], ["C", "3b", 0, 0, 0.5], ["C", "9e", 0.4519, 0, 0.5], ["O", "9e", 0.5874, 0, 0.5], ["O", "9e", 0.8661, 0, 0.5], ["O", "18f", 0.0093, 0.2131, 0.1995]], "relaxed_in": "r²SCAN", "starting_structure": "a calculated one from the Alexandria database"}, "ground_state": {"method": "r²SCAN", "program": "dft", "energy_above_hull_meV_per_atom": 55, "magnetic_order": "none"}, "notes_on_the_results": {"notes": ["A vibration at Γ is imaginary, at 34i cm⁻¹, so in r²SCAN the crystal would distort, unless zero-point motion or heat holds it. The values are for the structure as it stands."]}, "run_times": {"this_property": ["r²SCAN DFPT Raman tensors and χ⁽²⁾ with their ground state (20 atoms, 3×3×3 k-mesh, further k-points of its own for the field's response): 80 s on 16 vCPUs (Intel Xeon)."]}}